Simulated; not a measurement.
{"formula": "C2O5F2", "space_group": "P4_12_12", "property": "spin–orbit splittings at the band edges", "method": {"name": "r²SCAN with spin–orbit coupling", "program": "dft", "known_error": "In our tests on 11 semiconductors with no atom heavier than tellurium, r²SCAN's split-off energies were typically 5% under the measured ones (in Carrier and Wei, arXiv:cond-mat/0403409), while its gaps are usually too narrow, and its spin splittings have had only one test against measurement (Sakano et al., arXiv:1205.3005)."}, "notes": ["The bands, and so the gap, were made self-consistent with spin–orbit coupling, with no atom moved.", "Coordinates of k are in the reciprocal axes of the conventional cell.", "The remaining notes are on the crystal's structure and ground state.", "In a crystal of molecules, the gap in r²SCAN+rVV10 was typically 35 to 45% narrower than by G₀W₀ in our tests."], "structure": {"cell": {"a": 5.997, "c": 11.788}, "sites": [["C", "8b", 0.2004, 0.2644, 0.204], ["O", "4a", 0.6455, 0.6455, 0], ["O", "8b", 0.0797, 0.165, 0.2872], ["O", "8b", 0.1427, 0.3352, 0.1153], ["F", "8b", 0.0952, 0.7711, 0.0056]], "relaxed_in": "r²SCAN+rVV10", "starting_structure": "a calculated one from the Materials Cloud three-dimensional crystals database, as copied in the data set Massive Atomic Diversity"}, "values": {"r²SCAN_gap_without_the_coupling_eV": 5.36, "r²SCAN_gap_with_the_coupling_eV": 5.36, "valence_top_at": "near k = (0.25, 0.25, 0)", "conduction_bottom_at": "near k = (0.46, 0.46, 0)", "valence_spin_splitting_meV": 0, "conduction_spin_splitting_meV": 0}, "ground_state": {"method": "r²SCAN+rVV10", "program": "dft", "energy_above_hull_meV_per_atom": 286, "magnetic_order": "none"}, "notes_on_the_results": {"notes": ["Without the coupling, neither edge is a threefold level that lies clear of the other bands, so no split-off energy is given.", "Spins at the valence edge: the band's two branches lie within 1 meV of each other. The edge is a valley away from the k-points at which time reversal makes them meet, so it has no linear coefficient.", "Spins at the conduction edge: the band's two branches lie within 1 meV of each other. The edge lies 0.062 Å⁻¹ from M, where time reversal makes them meet, and 3.4 meV lower than the band there. That is more than the splitting, so the edge has been moved by something else, and no linear coefficient describes it."]}, "run_times": {"this_property": ["r²SCAN single point, 2 runs (36 atoms): 18 s (32 k-points) and 23 s (100 k-points) on 4 vCPUs (Intel Xeon 6975P-C).", "r²SCAN single point with band energies (36 atoms, 32 k-points, bands at 26 k-points): 14 s on 16 vCPUs (AMD EPYC).", "r²SCAN single point with band energies (36 atoms, 32 k-points, bands at 19 k-points): 22 s on 4 vCPUs (Intel Xeon 6975P-C).", "r²SCAN+SOC single point with band energies (36 atoms, 32 k-points, with a search for the band edges over many further k-points): 2.1 min on 16 vCPUs (Intel Xeon).", "Together these used 41 vCPU-minutes."]}}